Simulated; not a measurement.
{"formula": "Y6SeO12", "space_group": "R-3", "property": "point defect", "of": {"defect": "F on O's site", "site": ["O", "18f", 0.0337, 0.2266, 0.4033]}, "method": {"name": "DD-RSH-CAM supercell at one k-point, with the atoms held where r²SCAN left them after a search in PBEsol, and corrected for its size", "program": "VASP 6.6.1, with our DFT code for the band gap and the permittivities, and pydefect 0.10.1 for the correction", "known_error": "Seventeen donors' levels were 0.19 eV from measured ones on average, but the six deeper than 0.1 eV were 0.4 off and the worst 1.7."}, "notes": ["Charges from +1 to −1 were calculated, in a supercell of 76 atoms whose images lie 9.7 Å apart. There, at one mean-value k-point, away from Γ, VASP relaxed twelve defect structures with PBEsol, and then, with r²SCAN, the best at each charge that the defect held. A relaxation stops, often at its first step in the second functional, once it is predicted to gain under 4 meV more in the first or 8 meV in the second, and that gain is counted. One that runs out of steps may have up to 50 meV left. The size correction (after Kumagai and Oba) uses a static permittivity of 14.3 to 15.6 by axis. Of two sites it is on the one that is lowest at a charge of +1, by 0.31 eV in PBEsol. Its other charges were started only there, and on another site its levels may differ.", "Only the nearest neighbours are listed, so longer bonds may be left out.", "In our tests on nine oxides of Zn, Cd or main-group metals, DD-RSH-CAM's gap was always wider than the measured one, by 0.7 eV on average. So this gap may be too wide, and levels may lie nearer one edge or both than is given.", "The remaining notes are on the crystal's structure and ground state.", "The gap in r²SCAN is typically 20 to 30% too narrow, by our tests."], "caution": "Some of these results are doubtful; see the notes after them.", "values": {"host_band_gap_eV": 5.42, "stable_charges": null, "transition_levels": [{"charges": "+1/-1", "above_valence_band_eV": null, "below_conduction_band_eV": null}]}, "structure": {"cell": {"a": 9.664, "c": 9.29}, "sites": [["Y", "18f", 0.045, 0.2554, 0.6456], ["Se", "3a", 0, 0, 0], ["O", "18f", 0.0337, 0.2266, 0.4033], ["O", "18f", 0.0436, 0.1772, 0.8925]], "relaxed_in": "r²SCAN", "starting_structure": "a guess, made by putting other elements into another crystal's structure, and relaxing or resizing it with learned potentials"}, "ground_state": {"method": "r²SCAN", "program": "our DFT code", "energy_above_hull_meV_per_atom": 8, "magnetic_order": "none"}, "notes_on_the_results": {"notes": ["VASP then ran DD-RSH-CAM on three of the defect's structures and on the perfect cell, with the atoms held. Those are the states that were stable in r²SCAN or might become so, and the hybrid hasn't tested any other charge. The valence-band top is the perfect cell's highest level, moved by r²SCAN's step from its k-point to the true top, and the gap of 5.4 eV is DD-RSH-CAM's by our DFT code. DD-RSH-CAM's share of exact exchange falls from 100% at short range to 25% at long range, which is the inverse of the crystal's electronic permittivity, and is half way between at 0.3 Å.", "The study in r²SCAN has these doubts. At a charge of −1, but for the move of the conduction-band bottom to HSE06's, electrons are bound hardly more deeply than in the perfect crystal, if at all, and may lie on the host. So that charge isn't counted. Whether a charge more negative than +1 is stable isn't known, since that turns on an energy that this method can't give. The hybrid ran only on its structures, so a level beside a charge of −1 isn't settled here either.", "As the Fermi level rises through the gap, the defect's charge seems to go from +1 to −1. (+1/−1) isn't settled, and came out 3.68 eV above the valence-band top and 1.75 eV below the conduction-band bottom. It takes more than one electron at once (negative U), and there the charge 0 lies 0.54 eV higher.", "Counting from the valence-band top, the study from r²SCAN's energies, in HSE06's gap of 3.9 eV, has (+1/−1) at 2.54 eV. That puts (+1/−1) 1.38 eV below HSE06's conduction-band bottom. Not all of that study's levels are settled.", "At a charge of +1, it has 4 Y at 2.24 to 2.44 Å and 3 O at 2.62 to 2.67 Å, where O had 4 Y at 2.17 to 2.27 Å and 3 O at 2.69 to 2.72 Å. At a charge of −1, it has 4 Y at 2.27 to 2.41 Å and 4 O at 2.62 to 2.76 Å, where O had 4 Y at 2.17 to 2.27 Å and 3 O at 2.69 to 2.72 Å.", "At a charge of −1, DD-RSH-CAM leaves a force of 1.4 eV/Å, net of any in the perfect cell, on an atom, so that state might gain up to some tenths of an eV by relaxing."]}, "run_times": {"this_property": ["Our DFT code, r²SCAN DFPT permittivity and Born charges with their ground state (19 atoms, 81 k-points, further k-points of its own for the field's response): 16 s on 16 vCPUs (AMD EPYC).", "Our DFT code, RPA@r²SCAN dielectric matrix at one q-point with its ground state (19 atoms, 4 k-points, 1,045 empty bands, 150 eV screening cutoff): 25 s on 16 vCPUs (Intel Xeon).", "Our DFT code, DD-RSH-CAM single point (19 atoms, 54 k-points): 1.8 min on 16 vCPUs (Intel Xeon).", "Our DFT code, DD-RSH-CAM's screened stand-in single point with band energies (19 atoms, 54 k-points, bands at 1 k-point): 55 s on 16 vCPUs (AMD EPYC).", "Our DFT code, r²SCAN single point (19 atoms, 54 k-points): 7 s on 4 vCPUs (Intel Xeon).", "Our DFT code, HSE06 single point with band energies (19 atoms, 54 k-points, bands at 1 k-point): 68 s on 16 vCPUs (Intel Xeon).", "Our DFT code, r²SCAN single point with band energies (19 atoms, 100 k-points, bands at 4 k-points): 12 s on 4 vCPUs (Intel Xeon).", "Our DFT code, r²SCAN DFPT Γ-point phonons, permittivity and Born charges with their ground state (19 atoms, 81 k-points, further k-points of its own for the field's response): 54 s on 16 vCPUs (AMD EPYC).", "pydefect, finite-size charge corrections, 13 runs: 2 to 4 s each on 4 vCPUs, summing to 37 s.", "Its runs, timed or not, include those on the perfect crystal, and the semilocal search for the defect's structures."]}}